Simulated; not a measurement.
{"formula": "SrMnF6", "space_group": "R-3m", "property": "relaxed structure and formation energy", "method": {"name": "r²SCAN+U (U = 1.7 eV on Mn)", "program": "dft", "known_error": "On oxides and halides with a U in our tests, it missed measured formation enthalpies by 0.03 eV per atom and volumes by 1% on average. Its competing phases and elements may have used any of our builds. Put on one zero, their energies agreed within 0.13 meV per atom in nine of ten, but about one magnetic run in fifty ended in another state."}, "notes": ["A learned potential took the relaxation's first steps, and DFT finished it. No distortion of lower symmetry was looked for, except any that an order of spins or orbitals brings, so the crystal may be unstable against one.", "The hull is built from a list of measured and predicted phases of these elements, in the same method. Most of those were relaxed by a learned potential and then loosely by DFT, which in a few left the potential's cell as it was.", "The energies of the metals with a U, and of O₂, F₂ and Cl₂, each have a shift that is fitted to measured formation enthalpies.", "In our tests on fluorides of Cr and Co, the method favoured the metal's higher valence by about 0.2 eV per metal atom, which bears on the energy above the hull.", "The formation energy is relative to fcc Sr (ferromagnetic in r²SCAN, unlike the real metal; the moments lower that metal by about 8 meV per Sr atom), Mn's fitted energy and F₂'s fitted energy.", "In our tests on five chlorides and bromides, the gap in r²SCAN with a U was up to 1.5 eV too narrow. We have tested no fluoride, whose gap may be several eV too narrow.", "r²SCAN+U can choose the wrong magnetic order, or give one to a crystal that really has none."], "caution": "Some of these results are doubtful; see the notes after them.", "values": {"formation_energy_eV_per_atom": -3.256, "energy_above_hull_meV_per_atom": 0, "band_gap_eV": 3.59, "gap_is_direct": false, "least_direct_gap_eV": 3.62, "density_g_per_cm3": 4.3, "volume_Å3_per_atom": 12.38, "magnetic_order": "ferromagnetic", "kind_of_order_is_decided_in_this_method": false, "net_moment_μB_per_formula_unit": 3.0, "dimensions_of_bonding": 3, "is_polar": false, "nearest_neighbours_Å": {"Mn–F": 1.81, "Sr–F": 2.67}, "neighbours": {"Sr": "12 F (6 at 2.67 and 6 at 2.71 Å)", "Mn": "6 F at 1.81 Å [MnF₆ octahedron]", "F": "1 Mn at 1.81 Å and 2 Sr at 2.67 and 2.71 Å"}, "shortest_distances_of_other_pairs_Å": {"Sr–Mn": 3.39}, "lowest_mixture_of_other_formulas": [{"formula": "MnF4", "space_group": "I4_1/a", "share_of_atoms": 0.625, "formation_energy_eV_per_atom": -2.434, "structure_is_from": "the Materials Project"}, {"formula": "SrF2", "space_group": "Fm-3m", "share_of_atoms": 0.375, "formation_energy_eV_per_atom": -4.254, "structure_is_from": "the Materials Project"}], "energy_above_that_mixture_meV_per_atom": -139}, "measured": ["Measured: density 4.43 g/cm³ (BaGeF6 type, powder, X-ray density)."], "structure": {"cell": {"a": 7.116, "c": 6.776}, "sites": [["Sr", "3a", 0, 0, 0], ["Mn", "3b", 0, 0, 0.5], ["F", "18h", 0.1168, 0.8832, 0.6614]], "relaxed_in": "r²SCAN+U (U = 1.7 eV on Mn)", "before_relaxation": {"source": "a calculated one from the Materials Cloud three-dimensional crystals database, as copied in the data set Massive Atomic Diversity", "space_group": "R-3m", "cell": {"a": 7.118, "c": 6.739}, "sites": [["Sr", "3a", 0, 0, 0], ["Mn", "3b", 0, 0, 0.5], ["F", "18h", 0.1167, 0.8833, 0.6623]]}}, "notes_on_the_results": {"notes": ["Another state ties with parallel spins, which are shown by convention.", "The lowest orders that were compared lie within 1 meV per magnetic atom of each other, so in this method the crystal would order only below about 10 K, if at all, unless other pairs of spins couple more strongly.", "Through its 12 F, Sr shares faces with 2 Mn, edges with 6 Sr, and corners with 6 Mn. Through its 6 F, Mn shares faces with 2 Sr, and corners with 6 Sr.", "Another structure of this formula, one built by analogy with a form of CaMnF₆, in space group R-3, lies 30 meV per atom above the crystal.", "The relaxed crystal is itself among the listed phases, one built by analogy with a form of SrCrF₆.", "The magnetic order is undecided, since the lowest states are too close to rank with confidence.", "The gap depends on the order: in r²SCAN+U and on the same k-points, another state, with opposed spins and no net moment, has a gap that is 0.13 eV wider.", "Occupations of the d shells' natural orbitals, out of 1 for each spin, with U = 1.7 eV on Mn: Mn, majority 0.99 × 3, 0.40 × 2 and minority 0.29 × 2, 0.13 × 3.", "The band gap is indirect, from the zone-boundary point k = (0.5, 0.5, 0) to Γ. Both edges of the gap belong to the majority spin. The least direct gap within one spin lies at the zone-boundary point k = (0.5, 0.5, 0). Here k is in the reciprocal axes of the conventional cell."]}, "run_times": {"relaxation_and_ground_state": ["r²SCAN+U single point, 9 runs (spin-polarised): from 5 s (8 atoms, 100 k-points, light settings) to 9 s (16 atoms, 56 k-points, light settings) on 4 vCPUs (AMD EPYC), summing to 65 s.", "r²SCAN+U single point (16 atoms, 6×6×6 k-mesh, spin-polarised): 8 s on 16 vCPUs (AMD EPYC).", "r²SCAN+U relaxation (8 atoms, 100 k-points, spin-polarised, 6 steps): 8 s on 4 vCPUs (AMD EPYC).", "r²SCAN+U single point (8 atoms, 100 k-points, light settings): 3 s on 4 vCPUs (AMD EPYC).", "r²SCAN+U single point with band energies, 3 runs (8 atoms, 432 k-points, spin-polarised): from 10 s (bands at 31 k-points) to 17 s (bands at 82 k-points) on 4 vCPUs (AMD EPYC), summing to 37 s.", "Together these used 9.7 vCPU-minutes."]}}